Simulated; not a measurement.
{"formula": "RbAuPo", "space_group": "Pmma", "property": "effective masses", "method": {"name": "r²SCAN+rVV10 without spin–orbit coupling or phonons, as the bare bands' conductivity masses, averaged over each edge's carriers at 300 K", "program": "The DFT code and BoltzTraP2 26.3.1", "known_error": "Without spin–orbit coupling, masses in compounds of Tl, Pb, Bi, Po or At can be far off, and in our tests on two lead chalcogenides were about four times the measured ones or more."}, "notes": ["A carrier's mass is the harmonic mean over directions.", "The distance to the next band is the least at one k-point, among the states within 0.1 eV of the edge.", "Spin–orbit coupling on its heavy atoms can change the masses markedly.", "Coordinates of k are in the reciprocal axes of the conventional cell.", "The remaining notes are on the crystal's structure and ground state.", "Nearly all the compounds of Po from which the hull is built are copies of like elements' compounds, so a missing competing phase is likelier than usual.", "The ground state's two gaps alone don't show whether spin–orbit coupling has inverted the bands.", "Without spin–orbit coupling, the gap in r²SCAN+rVV10 of a compound of Pb, Bi or Po can be far wider than the real one, as it is in PbTe and Bi₂Te₃.", "With spin–orbit coupling a gap in r²SCAN+rVV10 is usually too narrow, unless the bands are inverted, so it needn't be nearer the real one than the gap without."], "values": {"electron_mass_mₑ": 0.33, "electron_masses_by_direction_mₑ": {"along a": 0.16, "along c": 0.56, "along b": 0.78}, "electron_density_of_states_mass_mₑ": 0.57, "effective_density_of_conduction_states_at_300_K_per_cm3": 1.1e+19, "conduction_bottom_at": "near k = (0, 0, 0.11)", "distance_to_the_next_conduction_band_eV": 0.37, "hole_mass_mₑ": 0.32, "hole_masses_by_direction_mₑ": {"along a": 0.12, "along c": 0.81, "along b": 6.9}, "hole_density_of_states_mass_mₑ": 0.98, "effective_density_of_valence_states_at_300_K_per_cm3": 2.4e+19, "valence_top_at": "zone-boundary point k = (0, 0, 0.5)", "distance_to_the_next_valence_band_eV": 0.43}, "structure": {"cell": {"a": 5.766, "b": 5.204, "c": 7.409}, "sites": [["Rb", "2e", 0.25, 0, 0.2744], ["Au", "2b", 0, 0.5, 0], ["Po", "2f", 0.25, 0.5, 0.688]], "relaxed_in": "r²SCAN+rVV10", "starting_structure": "a calculated one, made by putting other elements into a structure from the Materials Project or the Crystallography Open Database, with its cell estimated from like compounds, by learned potentials and a fit to DFT's volumes"}, "ground_state": {"method": "r²SCAN+rVV10", "program": "dft", "energy_above_hull_meV_per_atom": 0, "magnetic_order": "none"}, "run_times": {"this_property": ["r²SCAN+rVV10 single point with band energies, 2 runs (6 atoms, 54 k-points): 20 s (bands at 1 k-point) and 33 s (bands at 54 k-points) on 4 vCPUs (Intel Xeon).", "r²SCAN+rVV10 single point with band energies, 5 runs (6 atoms, 54 k-points): from 20 s (bands at 253 k-points) to 34 s (bands at 320 k-points) on 16 vCPUs (Intel Xeon), summing to 2.1 min.", "BoltzTraP2, band interpolation and Boltzmann transport (6 atoms, 4 bands, 758 irreducible k-points): 19 s on 4 vCPUs (Intel Xeon).", "Together these used 38 vCPU-minutes."]}}